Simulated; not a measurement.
{"formula": "MgZr5Co6", "space_group": "Immm", "property": "plasma frequency and Fermi velocity", "method": {"name": "r²SCAN", "program": "The DFT code and BoltzTraP2 26.3.1", "known_error": "In our tests on 28 metals, its plasma frequencies missed the measured ones by 13% in the median and were mostly too high, most of all in the magnets Fe and FeSn, at 1.7 and 2.6 times the measured."}, "notes": ["BoltzTraP2 interpolated the bands from 454 irreducible k-points. The sums over the Fermi surface are at 300 K, without spin–orbit coupling. The plasma frequency is Drude's, unscreened. All electrons are taken to have one mean free path λ, which isn't calculated. Correlations that make electrons heavier are left out.", "These are the figures of the magnetic order that is given, and can change much with that order.", "The remaining notes are on the crystal's structure and ground state.", "r²SCAN puts the magnetic metals Cr, Fe and Co too low in energy beside many of their compounds, so one that has been made can seem unstable, most of all where that element is among its competing phases.", "r²SCAN can give a metal moments that are too large, or that the real one lacks, and can choose the wrong order."], "structure": {"cell": {"a": 4.494, "b": 6.364, "c": 13.476}, "sites": [["Mg", "2a", 0, 0, 0], ["Zr", "2d", 0.5, 0, 0.5], ["Zr", "4i", 0, 0, 0.3312], ["Zr", "4j", 0.5, 0, 0.1582], ["Co", "4h", 0, 0.2358, 0.5], ["Co", "8l", 0, 0.2567, 0.171]], "relaxed_in": "r²SCAN", "starting_structure": "a calculated one from the Alexandria database"}, "values": {"plasma_frequency_eV": 3.06, "rms_fermi_velocity_1e5_m_per_s": 3.96, "resistivity_times_mean_free_path_1e-16_ohm_m2": 22.5, "lowest_plasma_frequency_eV": 2.69, "highest_plasma_frequency_eV": 3.34, "resistivity_times_mean_free_path_along_best_axis_1e-16_ohm_m2": 19.3, "resistivity_times_mean_free_path_along_worst_axis_1e-16_ohm_m2": 28.7, "spin_polarisation_of_current_percent": 42}, "ground_state": {"method": "r²SCAN", "program": "dft", "energy_above_hull_meV_per_atom": 4, "magnetic_order": "ferromagnetic"}, "notes_on_the_results": {"notes": ["The plasma frequency is 3.34 eV along a, 3.12 along b and 2.69 along c, with a root mean square of 3.06.", "The resistivity times λ is 19.3 × 10⁻¹⁶ Ω m² along a, 21.4 along b and 28.7 along c, with a harmonic mean of 22.5.", "The mean plasma frequency is 2.57 eV for the majority spin and 1.65 eV for the minority spin, which add in squares. In these sums the two spins have 0.29 and 0.08 states per eV and atom, with root-mean-square velocities of 3.74 and 4.72 × 10⁵ m/s. With one relaxation time, the current's spin polarisation is 42%, in favour of the majority spin."]}, "run_times": {"this_property": ["r²SCAN single point with band energies, 5 runs (12 atoms, 480 k-points, spin-polarised): from 24 s (bands at 77 k-points) to 52 s (bands at 320 k-points) on 16 vCPUs, summing to 3.4 min.", "BoltzTraP2, band interpolation and Boltzmann transport, 3 runs (12 atoms): from 4 s (14 bands, 77 irreducible k-points) to 6 s (13 bands, 454 irreducible k-points) on 4 vCPUs (Intel Xeon), summing to 15 s.", "Together these used 55 vCPU-minutes."]}}